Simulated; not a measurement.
{"formula": "K5AmO6", "space_group": "C2/m", "property": "Bader charges", "method": {"name": "r²SCAN, with Bader's analysis of the density", "program": "our DFT code", "known_error": "In our tests on over 100 crystals, our DFT code's and VASP's mean charges of an element differed by 0.01 e in the median, and by about 0.3 e at most, in perchlorates, where our DFT code's match a calculation with all the electrons."}, "notes": ["A Bader charge is not an oxidation state: in a salt it's usually smaller, and in an alloy it also counts how the atoms share the space.", "Our own script averages the atoms' charges, and gives any maximum of the density on a bond between two like atoms of a non-metal or metalloid to those atoms.", "The values leave out spin–orbit coupling.", "The remaining notes are on the crystal's structure and ground state.", "Nearly all the compounds of Am from which the hull is built are copies of like elements' compounds, so a missing competing phase is likelier than usual.", "A partly filled 5f shell has several states in r²SCAN, and a calculation can end in one that is up to 0.1 eV per atom above the lowest, with another gap and another ranking of the magnetic orders. In our tests against measurement, r²SCAN bound trivalent americium too weakly, by about 0.8 eV for each Am atom, and tetravalent by 0.4. So it can make americium divalent where it really isn't.", "r²SCAN puts the filled 5f levels of americium too high and the empty ones too low, so the real gap may be much wider than r²SCAN's, as it was by 1.5 to 2 eV in our tests of three dioxides.", "r²SCAN can choose the wrong magnetic order, or give one to a crystal that really has none."], "caution": "The crystal's structure or ground state is in some doubt; see the notes after the results.", "values": {"mean_charges_e": {"K": 0.83, "Am": 2.54, "O": -1.11}, "mean_basin_volumes_Å3": {"K": 19.9, "Am": 13.2, "O": 16.8}}, "structure": {"cell": {"a": 6.5, "b": 11.088, "c": 6.331, "beta": 110.68}, "sites": [["K", "2a", 0, 0, 0], ["K", "4g", 0, 0.3286, 0], ["K", "4h", 0, 0.1661, 0.5], ["Am", "2d", 0, 0.5, 0.5], ["O", "4i", 0.3155, 0, 0.6952], ["O", "8j", 0.1961, 0.3704, 0.7029]], "relaxed_in": "r²SCAN", "starting_structure": "a guess, made by putting other elements into another crystal's structure, with its cell estimated from like compounds, by learned potentials and a fit to DFT's volumes"}, "ground_state": {"method": "r²SCAN", "program": "our DFT code", "energy_above_hull_meV_per_atom": 0, "magnetic_order": "ferromagnetic", "kind_of_order_is_decided_in_this_method": false}, "notes_on_the_results": {"notes": ["The remaining notes are on the crystal's structure and ground state.", "The ground state's moments on americium are the spins alone, without the orbital moments that spin–orbit coupling brings. The real moments on americium, and their order, may be quite different, or they may vanish.", "The magnetic order is undecided, since the lowest states are too close to rank with confidence.", "The gap depends on the order: in r²SCAN and on the same k-points, another state, with opposed spins and no net moment, has a gap that is 0.06 eV wider.", "Spin–orbit coupling takes the ground state's largest spin moment from 2.45 to 0.23 μB."]}, "run_times": {"this_property": ["Our DFT code, r²SCAN single point with Bader charges (12 atoms, 192 k-points, spin-polarised): 85 s on 16 vCPUs (Intel Xeon)."]}}